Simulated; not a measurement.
{"formula": "NiPdVSe4", "space_group": "Imma", "property": "Bader charges", "method": {"name": "r²SCAN, with Bader's analysis of the density", "program": "our DFT code", "known_error": "In our tests on over 100 crystals, our DFT code's and VASP's mean charges of an element differed by 0.01 e in the median, and by about 0.3 e at most, in perchlorates, where our DFT code's match a calculation with all the electrons."}, "notes": ["Sites are numbered by element in the order of the structure's list, and are given only where an element's atoms differ by 0.05 e or more.", "A Bader charge is not an oxidation state: in a salt it's usually smaller, and in an alloy it also counts how the atoms share the space.", "Our own script averages the atoms' charges, and gives any maximum of the density on a bond between two like atoms of a non-metal or metalloid to those atoms.", "Electrons between the atoms, as in an electride, count as an atom's unless the density has a maximum there.", "The remaining notes are on the crystal's structure and ground state.", "Without a U, r²SCAN can turn an insulating sulfide or selenide with moments into a metal, as r²SCAN did GaV₄S₈ in our tests, though most such metals had no gap in HSE06 either.", "r²SCAN can give a metal moments that are too large, or that the real one lacks, and can choose the wrong order."], "structure": {"cell": {"a": 7.073, "b": 7.399, "c": 10.576}, "sites": [["Ni", "4a", 0, 0, 0], ["Pd", "4e", 0, 0.25, 0.6271], ["V", "4c", 0.25, 0.25, 0.25], ["Se", "8h", 0, 0.0126, 0.231], ["Se", "8i", 0.2252, 0.25, 0.0102]], "relaxed_in": "r²SCAN", "starting_structure": "a calculated one from the Alexandria database"}, "values": {"mean_charges_e": {"Ni": 0.54, "Pd": 0.15, "V": 1.38, "Se": -0.52}, "charges_of_unlike_sites_e": {"Se1": -0.6, "Se2": -0.44}, "mean_basin_volumes_Å3": {"Ni": 11.0, "Pd": 21.2, "V": 10.3, "Se": 24.0}}, "ground_state": {"method": "r²SCAN", "program": "our DFT code", "energy_above_hull_meV_per_atom": 80, "magnetic_order": "ferromagnetic"}, "run_times": {"this_property": ["Our DFT code, r²SCAN single point with Bader charges (14 atoms, 384 k-points, spin-polarised): 2.3 min on 16 vCPUs (Intel Xeon)."]}}